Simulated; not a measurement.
{"series": "NH₃ splitting across the bonds of amorphous SiOₓ with x = 1.5", "what_changes": "the bond", "about": "These values are gathered from the members' own records, and the series may have further members that aren't given here. A pair of members is compared in the methods that have both. The methods disagree on it if two put it in opposite orders, each by more than any stated margin, and it's otherwise too close to tell if one is within that margin. Signs are counted likewise. A percentage is null where the mean size is within the margin. Agreement between methods doesn't show that they're right.", "quantities": [{"quantity": "the lowest top over the free gas, in eV", "methods_and_checks": ["Plane-wave PAW DFT in VASP 6.6.1, at Γ, in periodic amorphous cells with no surface, which a learned potential quenched or annealed and DFT relaxed. The learned potential PET-MAD searched the bonds, and r²SCAN+rVV10 repeated a few. The other methods are single points at its structures. A molecule H–Y splits across a bond M–X, to give M–Y and X–H. It reacts, with no second one to help it, and energies have no zero-point term. A top is a path's highest saddle, and its barrier counts from the lowest minimum found before it, inside the film. A lowest value is among the few bonds that DFT repeated, and a typical one is a mean over about three near the potential's median. Energies over the free gas include the strain of making room in a cell of fixed volume, which a surface would spare, and which can outweigh the bonds' own energies in a dense film or for a large molecule. At a metal, Y usually ends among several cations, of which M is only one and needn't be the nearest, so a film's different bonds can give much the same products. In a silicate X may have no second Si, so that the reaction there cuts no bridge between two Si. These reactions missed our thin check against measurements: the lowest energies of reaction were about 1.1 eV (530%) too low, the measured ones lay between our lowest and typical ones, and one of three orders was wrong. In small molecules all four functionals put such tops about 0.2 eV (15%) under CCSD(T)'s, so their agreement doesn't bound the error. A typical value is also unsure by about 0.2 eV (11 to 27%), from the choice of bonds. In films with a metal, a harder search moved values by up to 0.4 eV (about half their size), and a large molecule's typical ones by far more."], "members": [{"member": "Si–O", "r²SCAN+rVV10": 0.53, "r²SCAN": 0.79, "rev-vdW-DF2": 0.48, "PBE0-D3(BJ)": 0.58}, {"member": "Si–Si", "r²SCAN+rVV10": 0.92, "r²SCAN": 1.19, "rev-vdW-DF2": 0.92, "PBE0-D3(BJ)": 1.05}], "agreement": {"margin": 0.1, "all methods": {"on_each_member's_sign": {"agree": 2, "disagree": 0}, "on_each_pair's_order": {"agree": 1, "disagree": 0}}, "r²SCAN against r²SCAN+rVV10": {"on_each_member's_sign": {"agree": 2, "disagree": 0}, "on_each_pair's_order": {"agree": 1, "disagree": 0}, "mean_difference": 0.265, "mean_absolute_difference_as_percent_of_the_mean_size": 36.6, "mean_absolute_difference_in_changes_between_members_as_percent_of_their_mean_size": 2.6}, "rev-vdW-DF2 against r²SCAN+rVV10": {"on_each_member's_sign": {"agree": 2, "disagree": 0}, "on_each_pair's_order": {"agree": 1, "disagree": 0}, "mean_difference": -0.025, "mean_absolute_difference_as_percent_of_the_mean_size": 3.4, "mean_absolute_difference_in_changes_between_members_as_percent_of_their_mean_size": 12.8}, "PBE0-D3(BJ) against r²SCAN+rVV10": {"on_each_member's_sign": {"agree": 2, "disagree": 0}, "on_each_pair's_order": {"agree": 1, "disagree": 0}, "mean_difference": 0.09, "mean_absolute_difference_as_percent_of_the_mean_size": 12.4, "mean_absolute_difference_in_changes_between_members_as_percent_of_their_mean_size": 20.5}}}, {"quantity": "the barrier at the bond with the lowest top, in eV", "methods_and_checks": ["Plane-wave PAW DFT in VASP 6.6.1, at Γ, in periodic amorphous cells with no surface, which a learned potential quenched or annealed and DFT relaxed. The learned potential PET-MAD searched the bonds, and r²SCAN+rVV10 repeated a few. The other methods are single points at its structures. A molecule H–Y splits across a bond M–X, to give M–Y and X–H. It reacts, with no second one to help it, and energies have no zero-point term. A top is a path's highest saddle, and its barrier counts from the lowest minimum found before it, inside the film. A lowest value is among the few bonds that DFT repeated, and a typical one is a mean over about three near the potential's median. Energies over the free gas include the strain of making room in a cell of fixed volume, which a surface would spare, and which can outweigh the bonds' own energies in a dense film or for a large molecule. At a metal, Y usually ends among several cations, of which M is only one and needn't be the nearest, so a film's different bonds can give much the same products. In a silicate X may have no second Si, so that the reaction there cuts no bridge between two Si. These reactions missed our thin check against measurements: the lowest energies of reaction were about 1.1 eV (530%) too low, the measured ones lay between our lowest and typical ones, and one of three orders was wrong. In small molecules all four functionals put such tops about 0.2 eV (15%) under CCSD(T)'s, so their agreement doesn't bound the error. A typical value is also unsure by about 0.2 eV (11 to 27%), from the choice of bonds. In films with a metal, a harder search moved values by up to 0.4 eV (about half their size), and a large molecule's typical ones by far more."], "members": [{"member": "Si–O", "r²SCAN+rVV10": 1.04, "r²SCAN": 1.04, "rev-vdW-DF2": 0.97, "PBE0-D3(BJ)": 1.07}, {"member": "Si–Si", "r²SCAN+rVV10": 1.19, "r²SCAN": 1.21, "rev-vdW-DF2": 1.12, "PBE0-D3(BJ)": 1.28}], "agreement": {"margin": 0.1, "all methods": {"on_each_member's_sign": {"agree": 2, "disagree": 0}, "on_each_pair's_order": {"agree": 1, "disagree": 0}}, "r²SCAN against r²SCAN+rVV10": {"on_each_member's_sign": {"agree": 2, "disagree": 0}, "on_each_pair's_order": {"agree": 1, "disagree": 0}, "mean_difference": 0.01, "mean_absolute_difference_as_percent_of_the_mean_size": 0.9, "mean_absolute_difference_in_changes_between_members_as_percent_of_their_mean_size": 13.3}, "rev-vdW-DF2 against r²SCAN+rVV10": {"on_each_member's_sign": {"agree": 2, "disagree": 0}, "on_each_pair's_order": {"agree": 1, "disagree": 0}, "mean_difference": -0.07, "mean_absolute_difference_as_percent_of_the_mean_size": 6.3, "mean_absolute_difference_in_changes_between_members_as_percent_of_their_mean_size": 0.0}, "PBE0-D3(BJ) against r²SCAN+rVV10": {"on_each_member's_sign": {"agree": 2, "disagree": 0}, "on_each_pair's_order": {"agree": 1, "disagree": 0}, "mean_difference": 0.06, "mean_absolute_difference_as_percent_of_the_mean_size": 5.4, "mean_absolute_difference_in_changes_between_members_as_percent_of_their_mean_size": 40.0}}}, {"quantity": "the lowest energy of reaction, in eV", "methods_and_checks": ["Plane-wave PAW DFT in VASP 6.6.1, at Γ, in periodic amorphous cells with no surface, which a learned potential quenched or annealed and DFT relaxed. The learned potential PET-MAD searched the bonds, and r²SCAN+rVV10 repeated a few. The other methods are single points at its structures. A molecule H–Y splits across a bond M–X, to give M–Y and X–H. It reacts, with no second one to help it, and energies have no zero-point term. A top is a path's highest saddle, and its barrier counts from the lowest minimum found before it, inside the film. A lowest value is among the few bonds that DFT repeated, and a typical one is a mean over about three near the potential's median. Energies over the free gas include the strain of making room in a cell of fixed volume, which a surface would spare, and which can outweigh the bonds' own energies in a dense film or for a large molecule. At a metal, Y usually ends among several cations, of which M is only one and needn't be the nearest, so a film's different bonds can give much the same products. In a silicate X may have no second Si, so that the reaction there cuts no bridge between two Si. These reactions missed our thin check against measurements: the lowest energies of reaction were about 1.1 eV (530%) too low, the measured ones lay between our lowest and typical ones, and one of three orders was wrong. In small molecules all four functionals put such tops about 0.2 eV (15%) under CCSD(T)'s, so their agreement doesn't bound the error. A typical value is also unsure by about 0.2 eV (11 to 27%), from the choice of bonds. In films with a metal, a harder search moved values by up to 0.4 eV (about half their size), and a large molecule's typical ones by far more."], "members": [{"member": "Si–O", "r²SCAN+rVV10": -0.04, "r²SCAN": 0.21, "rev-vdW-DF2": 0.03, "PBE0-D3(BJ)": 0.02}, {"member": "Si–Si", "r²SCAN+rVV10": -1.65, "r²SCAN": -1.42, "rev-vdW-DF2": -1.47, "PBE0-D3(BJ)": -1.57}], "agreement": {"margin": 0.1, "all methods": {"on_each_member's_sign": {"agree": 1, "disagree": 0, "too_close_to_tell": 1}, "on_each_pair's_order": {"agree": 1, "disagree": 0}}, "r²SCAN against r²SCAN+rVV10": {"on_each_member's_sign": {"agree": 1, "disagree": 0, "too_close_to_tell": 1}, "on_each_pair's_order": {"agree": 1, "disagree": 0}, "mean_difference": 0.24, "mean_absolute_difference_as_percent_of_the_mean_size": 28.4, "mean_absolute_difference_in_changes_between_members_as_percent_of_their_mean_size": 1.2}, "rev-vdW-DF2 against r²SCAN+rVV10": {"on_each_member's_sign": {"agree": 1, "disagree": 0, "too_close_to_tell": 1}, "on_each_pair's_order": {"agree": 1, "disagree": 0}, "mean_difference": 0.125, "mean_absolute_difference_as_percent_of_the_mean_size": 14.8, "mean_absolute_difference_in_changes_between_members_as_percent_of_their_mean_size": 6.8}, "PBE0-D3(BJ) against r²SCAN+rVV10": {"on_each_member's_sign": {"agree": 1, "disagree": 0, "too_close_to_tell": 1}, "on_each_pair's_order": {"agree": 1, "disagree": 0}, "mean_difference": 0.07, "mean_absolute_difference_as_percent_of_the_mean_size": 8.3, "mean_absolute_difference_in_changes_between_members_as_percent_of_their_mean_size": 1.2}}}, {"quantity": "a typical top over the free gas, in eV", "methods_and_checks": ["Plane-wave PAW DFT in VASP 6.6.1, at Γ, in periodic amorphous cells with no surface, which a learned potential quenched or annealed and DFT relaxed. The learned potential PET-MAD searched the bonds, and r²SCAN+rVV10 repeated a few. The other methods are single points at its structures. A molecule H–Y splits across a bond M–X, to give M–Y and X–H. It reacts, with no second one to help it, and energies have no zero-point term. A top is a path's highest saddle, and its barrier counts from the lowest minimum found before it, inside the film. A lowest value is among the few bonds that DFT repeated, and a typical one is a mean over about three near the potential's median. Energies over the free gas include the strain of making room in a cell of fixed volume, which a surface would spare, and which can outweigh the bonds' own energies in a dense film or for a large molecule. At a metal, Y usually ends among several cations, of which M is only one and needn't be the nearest, so a film's different bonds can give much the same products. In a silicate X may have no second Si, so that the reaction there cuts no bridge between two Si. These reactions missed our thin check against measurements: the lowest energies of reaction were about 1.1 eV (530%) too low, the measured ones lay between our lowest and typical ones, and one of three orders was wrong. In small molecules all four functionals put such tops about 0.2 eV (15%) under CCSD(T)'s, so their agreement doesn't bound the error. A typical value is also unsure by about 0.2 eV (11 to 27%), from the choice of bonds. In films with a metal, a harder search moved values by up to 0.4 eV (about half their size), and a large molecule's typical ones by far more."], "members": [{"member": "Si–O", "note": "It's over 3 bonds.", "r²SCAN+rVV10": 1.84, "r²SCAN": 2.09, "rev-vdW-DF2": 1.75, "PBE0-D3(BJ)": 1.88}, {"member": "Si–Si", "note": "It's over 3 bonds. The potential found a path of this reaction's own at only 14 of 24 random bonds.", "r²SCAN+rVV10": 2.53, "r²SCAN": 2.8, "rev-vdW-DF2": 2.52, "PBE0-D3(BJ)": 2.63}], "agreement": {"margin": 0.1, "all methods": {"on_each_member's_sign": {"agree": 2, "disagree": 0}, "on_each_pair's_order": {"agree": 1, "disagree": 0}}, "r²SCAN against r²SCAN+rVV10": {"on_each_member's_sign": {"agree": 2, "disagree": 0}, "on_each_pair's_order": {"agree": 1, "disagree": 0}, "mean_difference": 0.26, "mean_absolute_difference_as_percent_of_the_mean_size": 11.9, "mean_absolute_difference_in_changes_between_members_as_percent_of_their_mean_size": 2.9}, "rev-vdW-DF2 against r²SCAN+rVV10": {"on_each_member's_sign": {"agree": 2, "disagree": 0}, "on_each_pair's_order": {"agree": 1, "disagree": 0}, "mean_difference": -0.05, "mean_absolute_difference_as_percent_of_the_mean_size": 2.3, "mean_absolute_difference_in_changes_between_members_as_percent_of_their_mean_size": 11.6}, "PBE0-D3(BJ) against r²SCAN+rVV10": {"on_each_member's_sign": {"agree": 2, "disagree": 0}, "on_each_pair's_order": {"agree": 1, "disagree": 0}, "mean_difference": 0.07, "mean_absolute_difference_as_percent_of_the_mean_size": 3.2, "mean_absolute_difference_in_changes_between_members_as_percent_of_their_mean_size": 8.7}}}, {"quantity": "a typical barrier, in eV", "methods_and_checks": ["Plane-wave PAW DFT in VASP 6.6.1, at Γ, in periodic amorphous cells with no surface, which a learned potential quenched or annealed and DFT relaxed. The learned potential PET-MAD searched the bonds, and r²SCAN+rVV10 repeated a few. The other methods are single points at its structures. A molecule H–Y splits across a bond M–X, to give M–Y and X–H. It reacts, with no second one to help it, and energies have no zero-point term. A top is a path's highest saddle, and its barrier counts from the lowest minimum found before it, inside the film. A lowest value is among the few bonds that DFT repeated, and a typical one is a mean over about three near the potential's median. Energies over the free gas include the strain of making room in a cell of fixed volume, which a surface would spare, and which can outweigh the bonds' own energies in a dense film or for a large molecule. At a metal, Y usually ends among several cations, of which M is only one and needn't be the nearest, so a film's different bonds can give much the same products. In a silicate X may have no second Si, so that the reaction there cuts no bridge between two Si. These reactions missed our thin check against measurements: the lowest energies of reaction were about 1.1 eV (530%) too low, the measured ones lay between our lowest and typical ones, and one of three orders was wrong. In small molecules all four functionals put such tops about 0.2 eV (15%) under CCSD(T)'s, so their agreement doesn't bound the error. A typical value is also unsure by about 0.2 eV (11 to 27%), from the choice of bonds. In films with a metal, a harder search moved values by up to 0.4 eV (about half their size), and a large molecule's typical ones by far more."], "members": [{"member": "Si–O", "note": "It's over 3 bonds.", "r²SCAN+rVV10": 2.36, "r²SCAN": 2.37, "rev-vdW-DF2": 2.18, "PBE0-D3(BJ)": 2.35}, {"member": "Si–Si", "note": "It's over 3 bonds. The potential found a path of this reaction's own at only 14 of 24 random bonds.", "r²SCAN+rVV10": 3.06, "r²SCAN": 3.08, "rev-vdW-DF2": 2.98, "PBE0-D3(BJ)": 3.14}], "agreement": {"margin": 0.1, "all methods": {"on_each_member's_sign": {"agree": 2, "disagree": 0}, "on_each_pair's_order": {"agree": 1, "disagree": 0}}, "r²SCAN against r²SCAN+rVV10": {"on_each_member's_sign": {"agree": 2, "disagree": 0}, "on_each_pair's_order": {"agree": 1, "disagree": 0}, "mean_difference": 0.015, "mean_absolute_difference_as_percent_of_the_mean_size": 0.6, "mean_absolute_difference_in_changes_between_members_as_percent_of_their_mean_size": 1.4}, "rev-vdW-DF2 against r²SCAN+rVV10": {"on_each_member's_sign": {"agree": 2, "disagree": 0}, "on_each_pair's_order": {"agree": 1, "disagree": 0}, "mean_difference": -0.13, "mean_absolute_difference_as_percent_of_the_mean_size": 4.8, "mean_absolute_difference_in_changes_between_members_as_percent_of_their_mean_size": 14.3}, "PBE0-D3(BJ) against r²SCAN+rVV10": {"on_each_member's_sign": {"agree": 2, "disagree": 0}, "on_each_pair's_order": {"agree": 1, "disagree": 0}, "mean_difference": 0.035, "mean_absolute_difference_as_percent_of_the_mean_size": 1.7, "mean_absolute_difference_in_changes_between_members_as_percent_of_their_mean_size": 12.9}}}, {"quantity": "a typical energy of reaction, in eV", "methods_and_checks": ["Plane-wave PAW DFT in VASP 6.6.1, at Γ, in periodic amorphous cells with no surface, which a learned potential quenched or annealed and DFT relaxed. The learned potential PET-MAD searched the bonds, and r²SCAN+rVV10 repeated a few. The other methods are single points at its structures. A molecule H–Y splits across a bond M–X, to give M–Y and X–H. It reacts, with no second one to help it, and energies have no zero-point term. A top is a path's highest saddle, and its barrier counts from the lowest minimum found before it, inside the film. A lowest value is among the few bonds that DFT repeated, and a typical one is a mean over about three near the potential's median. Energies over the free gas include the strain of making room in a cell of fixed volume, which a surface would spare, and which can outweigh the bonds' own energies in a dense film or for a large molecule. At a metal, Y usually ends among several cations, of which M is only one and needn't be the nearest, so a film's different bonds can give much the same products. In a silicate X may have no second Si, so that the reaction there cuts no bridge between two Si. These reactions missed our thin check against measurements: the lowest energies of reaction were about 1.1 eV (530%) too low, the measured ones lay between our lowest and typical ones, and one of three orders was wrong. In small molecules all four functionals put such tops about 0.2 eV (15%) under CCSD(T)'s, so their agreement doesn't bound the error. A typical value is also unsure by about 0.2 eV (11 to 27%), from the choice of bonds. In films with a metal, a harder search moved values by up to 0.4 eV (about half their size), and a large molecule's typical ones by far more."], "members": [{"member": "Si–O", "note": "It's over 3 bonds.", "r²SCAN+rVV10": 1.13, "r²SCAN": 1.38, "rev-vdW-DF2": 1.05, "PBE0-D3(BJ)": 1.15}, {"member": "Si–Si", "note": "It's over 3 bonds. The potential found a path of this reaction's own at only 14 of 24 random bonds.", "r²SCAN+rVV10": 0.42, "r²SCAN": 0.68, "rev-vdW-DF2": 0.52, "PBE0-D3(BJ)": 0.52}], "agreement": {"margin": 0.1, "all methods": {"on_each_member's_sign": {"agree": 2, "disagree": 0}, "on_each_pair's_order": {"agree": 1, "disagree": 0}}, "r²SCAN against r²SCAN+rVV10": {"on_each_member's_sign": {"agree": 2, "disagree": 0}, "on_each_pair's_order": {"agree": 1, "disagree": 0}, "mean_difference": 0.255, "mean_absolute_difference_as_percent_of_the_mean_size": 32.9, "mean_absolute_difference_in_changes_between_members_as_percent_of_their_mean_size": 1.4}, "rev-vdW-DF2 against r²SCAN+rVV10": {"on_each_member's_sign": {"agree": 2, "disagree": 0}, "on_each_pair's_order": {"agree": 1, "disagree": 0}, "mean_difference": 0.01, "mean_absolute_difference_as_percent_of_the_mean_size": 11.6, "mean_absolute_difference_in_changes_between_members_as_percent_of_their_mean_size": 25.4}, "PBE0-D3(BJ) against r²SCAN+rVV10": {"on_each_member's_sign": {"agree": 2, "disagree": 0}, "on_each_pair's_order": {"agree": 1, "disagree": 0}, "mean_difference": 0.06, "mean_absolute_difference_as_percent_of_the_mean_size": 7.7, "mean_absolute_difference_in_changes_between_members_as_percent_of_their_mean_size": 11.3}}}]}